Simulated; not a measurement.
{"formula": "LiIrAl2", "space_group": "Fm-3m", "property": "Mössbauer parameters", "of": {"nucleus": "193Ir"}, "method": {"name": "r²SCAN", "program": "dft", "known_error": "In our tests its isomer shifts missed 7 measured ones by 0.12 mm/s on average, of a range of 2.5, but none was in an alloy."}, "notes": ["The parameters are for atoms at rest. They are calculated with harder PAW data than usual. Velocities are for the γ ray of 73 keV.", "The isomer shift is against Ir metal, from the density at the nucleus by a straight line that is fitted to the measured shifts of 7 sites. So few sites make the known error itself unsure, and five of them are complex ions, which we calculated in salts of our own choice.", "The values leave out spin–orbit coupling."], "structure": {"cell": {"a": 6.002}, "sites": [["Li", "4a", 0, 0, 0], ["Ir", "4b", 0.5, 0.5, 0.5], ["Al", "8c", 0.25, 0.25, 0.25]], "relaxed_in": "r²SCAN", "starting_structure": "a measured one from the Crystallography Open Database"}, "values": {"sites": {"Ir": {"isomer_shift_mm_per_s": 1.05, "quadrupole_splitting_mm_per_s": 0}}}, "ground_state": {"method": "r²SCAN", "program": "dft", "energy_above_hull_meV_per_atom": 0, "magnetic_order": "none"}, "notes_on_the_results": {"notes": ["By Löwdin's projections, Ir's d orbitals hold 8.32 electrons. These counts move charge from anions to cations, so they compare only between sites with like neighbours, and to about 0.03 electron."]}, "run_times": {"this_property": ["r²SCAN single point with electric field gradients, 2 runs (4 atoms, 800 eV cutoff): 13 s (19×19×19 k-mesh) and 25 s (26×26×26 k-mesh) on 4 vCPUs (AMD EPYC).", "r²SCAN single point (4 atoms, 16×16×16 k-mesh): 5 s on 4 vCPUs (AMD EPYC).", "Together these used 2.9 vCPU-minutes."]}}